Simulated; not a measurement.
{"formula": "Rb4SnO4", "space_group": "P-1", "property": "infrared spectrum", "method": {"name": "r²SCAN, from the harmonic vibrations at Γ and the Born charges", "program": "dft", "known_error": "In our tests of r²SCAN on 200 measured infrared and Raman lines of 41 crystals, half of the frequencies were within 1.6% and nine in ten within 7%, soft ones worst, but no intensity was compared with a measurement."}, "notes": ["By symmetry, the optical modes are 27Ag, seen in Raman spectra alone; and 24Au, seen in infrared spectra alone.", "Only a few kinds of bond are examined in naming a mode's motion, so it may also stretch others.", "The lines are at their harmonic, transverse frequencies. Stability away from Γ wasn't calculated. Intensities are areas, averaged over directions and for a mole of the formula as it's written. A relative one has the largest as 100, and is null where symmetry forbids the line. Only the main shares of the kinetic energy are given.", "The values leave out spin–orbit coupling.", "The remaining notes are on the crystal's structure and ground state.", "The gap in r²SCAN is typically 20 to 30% too narrow, by our tests."], "caution": "Some of these results are doubtful; see the notes after them.", "structure": {"cell": {"a": 6.787, "b": 6.816, "c": 10.127, "alpha": 71.57, "beta": 79.09, "gamma": 66.5}, "sites": [["Rb", "2i", 0.2139, 0.4658, 0.1217], ["Rb", "2i", 0.2371, 0.2633, 0.5318], ["Rb", "2i", 0.2572, 0.9114, 0.3374], ["Rb", "2i", 0.278, 0.0065, 0.9426], ["Sn", "2i", 0.2747, 0.6564, 0.7475], ["O", "2i", 0.039, 0.7999, 0.8745], ["O", "2i", 0.1266, 0.6632, 0.5957], ["O", "2i", 0.4497, 0.3529, 0.8505], ["O", "2i", 0.4613, 0.8348, 0.6881]], "relaxed_in": "r²SCAN", "starting_structure": "a measured one from the Crystallography Open Database"}, "values": {"infrared_active_lines": 24, "strongest_line_cm-1": 577, "its_intensity_km_per_mol": 521, "total_intensity_km_per_mol": 3021, "highest_polar_longitudinal_frequency_cm-1": 647, "lines": [{"frequency_cm-1": 42, "symmetry": "Ag", "relative_intensity": null, "raman_active": true, "kinetic_energy": "Rb 87%"}, {"frequency_cm-1": 45, "symmetry": "Ag", "relative_intensity": null, "raman_active": true, "kinetic_energy": "Rb 89%"}, {"frequency_cm-1": 51, "symmetry": "Au", "relative_intensity": 1, "raman_active": false, "kinetic_energy": "Rb 94%"}, {"frequency_cm-1": 58, "symmetry": "Ag", "relative_intensity": null, "raman_active": true, "kinetic_energy": "Rb 92%"}, {"frequency_cm-1": 61, "symmetry": "Au", "relative_intensity": 2, "raman_active": false, "kinetic_energy": "Rb 90%"}, {"frequency_cm-1": 61, "symmetry": "Ag", "relative_intensity": null, "raman_active": true, "kinetic_energy": "Rb 60%, Sn 28%"}, {"frequency_cm-1": 65, "symmetry": "Au", "relative_intensity": 1, "raman_active": false, "kinetic_energy": "Rb 84%"}, {"frequency_cm-1": 65, "symmetry": "Ag", "relative_intensity": null, "raman_active": true, "kinetic_energy": "Rb 88%"}, {"frequency_cm-1": 69, "symmetry": "Ag", "relative_intensity": null, "raman_active": true, "kinetic_energy": "Rb 69%, Sn 19%"}, {"frequency_cm-1": 71, "symmetry": "Au", "relative_intensity": 1, "raman_active": false, "kinetic_energy": "Rb 90%"}, {"frequency_cm-1": 75, "symmetry": "Ag", "relative_intensity": null, "raman_active": true, "kinetic_energy": "Rb 68%, Sn 22%"}, {"frequency_cm-1": 77, "symmetry": "Au", "relative_intensity": 1, "raman_active": false, "kinetic_energy": "Rb 92%"}, {"frequency_cm-1": 81, "symmetry": "Ag", "relative_intensity": null, "raman_active": true, "kinetic_energy": "Rb 72%, Sn 16%"}, {"frequency_cm-1": 85, "symmetry": "Au", "relative_intensity": 3, "raman_active": false, "kinetic_energy": "Rb 85%"}, {"frequency_cm-1": 88, "symmetry": "Ag", "relative_intensity": null, "raman_active": true, "kinetic_energy": "Rb 98%"}, {"frequency_cm-1": 91, "symmetry": "Au", "relative_intensity": 3, "raman_active": false, "kinetic_energy": "Rb 91%"}, {"frequency_cm-1": 94, "symmetry": "Ag", "relative_intensity": null, "raman_active": true, "kinetic_energy": "Rb 95%"}, {"frequency_cm-1": 95, "symmetry": "Au", "relative_intensity": 0, "raman_active": false, "kinetic_energy": "Rb 96%"}, {"frequency_cm-1": 103, "symmetry": "Ag", "relative_intensity": null, "raman_active": true, "kinetic_energy": "Rb 80%"}, {"frequency_cm-1": 107, "symmetry": "Au", "relative_intensity": 7, "raman_active": false, "kinetic_energy": "Rb 81%"}, {"frequency_cm-1": 110, "symmetry": "Au", "relative_intensity": 28, "raman_active": false, "kinetic_energy": "Rb 39%, Sn 37%, O 24%", "motion": "shifts SnO₄ groups"}, {"frequency_cm-1": 115, "symmetry": "Ag", "relative_intensity": null, "raman_active": true, "kinetic_energy": "Sn 45%, Rb 35%, O 20%", "motion": "shifts SnO₄ groups"}, {"frequency_cm-1": 121, "symmetry": "Ag", "relative_intensity": null, "raman_active": true, "kinetic_energy": "Rb 59%, Sn 23%, O 18%"}, {"frequency_cm-1": 122, "symmetry": "Au", "relative_intensity": 21, "raman_active": false, "kinetic_energy": "Rb 48%, Sn 35%, O 17%"}, {"frequency_cm-1": 128, "symmetry": "Ag", "relative_intensity": null, "raman_active": true, "kinetic_energy": "Rb 89%"}, {"frequency_cm-1": 131, "symmetry": "Au", "relative_intensity": 19, "raman_active": false, "kinetic_energy": "Rb 60%, O 21%, Sn 19%"}, {"frequency_cm-1": 134, "symmetry": "Ag", "relative_intensity": null, "raman_active": true, "kinetic_energy": "Rb 64%, O 21%, Sn 15%"}, {"frequency_cm-1": 153, "symmetry": "Ag", "relative_intensity": null, "raman_active": true, "kinetic_energy": "O 70%, Rb 25%", "motion": "turns SnO₄ groups"}, {"frequency_cm-1": 153, "symmetry": "Au", "relative_intensity": 3, "raman_active": false, "kinetic_energy": "O 71%, Rb 22%", "motion": "turns SnO₄ groups"}, {"frequency_cm-1": 157, "symmetry": "Au", "relative_intensity": 2, "raman_active": false, "kinetic_energy": "O 78%, Rb 19%", "motion": "turns SnO₄ groups"}, {"frequency_cm-1": 171, "symmetry": "Ag", "relative_intensity": null, "raman_active": true, "kinetic_energy": "O 83%", "motion": "turns SnO₄ groups"}, {"frequency_cm-1": 179, "symmetry": "Ag", "relative_intensity": null, "raman_active": true, "kinetic_energy": "O 82%", "motion": "turns SnO₄ groups"}, {"frequency_cm-1": 181, "symmetry": "Au", "relative_intensity": 0, "raman_active": false, "kinetic_energy": "O 89%", "motion": "turns SnO₄ groups"}, {"frequency_cm-1": 231, "symmetry": "Ag", "relative_intensity": null, "raman_active": true, "kinetic_energy": "O 98%", "motion": "bends SnO₄ groups"}, {"frequency_cm-1": 240, "symmetry": "Au", "relative_intensity": 39, "raman_active": false, "kinetic_energy": "O 84%", "motion": "bends SnO₄ groups"}, {"frequency_cm-1": 252, "symmetry": "Au", "relative_intensity": 53, "raman_active": false, "kinetic_energy": "O 86%", "motion": "bends SnO₄ groups"}, {"frequency_cm-1": 256, "symmetry": "Ag", "relative_intensity": null, "raman_active": true, "kinetic_energy": "O 93%", "motion": "bends SnO₄ groups"}, {"frequency_cm-1": 261, "symmetry": "Au", "relative_intensity": 26, "raman_active": false, "kinetic_energy": "O 89%", "motion": "bends SnO₄ groups"}, {"frequency_cm-1": 269, "symmetry": "Ag", "relative_intensity": null, "raman_active": true, "kinetic_energy": "O 82%, Sn 16%", "motion": "bends SnO₄ groups"}, {"frequency_cm-1": 281, "symmetry": "Au", "relative_intensity": 60, "raman_active": false, "kinetic_energy": "O 85%", "motion": "bends SnO₄ groups"}, {"frequency_cm-1": 284, "symmetry": "Ag", "relative_intensity": null, "raman_active": true, "kinetic_energy": "O 90%", "motion": "bends SnO₄ groups"}, {"frequency_cm-1": 302, "symmetry": "Au", "relative_intensity": 19, "raman_active": false, "kinetic_energy": "O 96%", "motion": "bends SnO₄ groups"}, {"frequency_cm-1": 309, "symmetry": "Ag", "relative_intensity": null, "raman_active": true, "kinetic_energy": "O 91%", "motion": "bends SnO₄ groups"}, {"frequency_cm-1": 576, "symmetry": "Au", "relative_intensity": 94, "raman_active": false, "kinetic_energy": "O 88%", "motion": "stretches Sn–O antisymmetrically"}, {"frequency_cm-1": 577, "symmetry": "Ag", "relative_intensity": null, "raman_active": true, "kinetic_energy": "O 87%", "motion": "stretches Sn–O antisymmetrically"}, {"frequency_cm-1": 577, "symmetry": "Au", "relative_intensity": 100, "raman_active": false, "kinetic_energy": "O 87%", "motion": "stretches Sn–O antisymmetrically"}, {"frequency_cm-1": 586, "symmetry": "Ag", "relative_intensity": null, "raman_active": true, "kinetic_energy": "O 87%", "motion": "stretches Sn–O antisymmetrically"}, {"frequency_cm-1": 599, "symmetry": "Au", "relative_intensity": 92, "raman_active": false, "kinetic_energy": "O 87%", "motion": "stretches Sn–O antisymmetrically"}, {"frequency_cm-1": 615, "symmetry": "Ag", "relative_intensity": null, "raman_active": true, "kinetic_energy": "O 88%", "motion": "stretches Sn–O antisymmetrically"}, {"frequency_cm-1": 635, "symmetry": "Ag", "relative_intensity": null, "raman_active": true, "kinetic_energy": "O 99%", "motion": "stretches Sn–O symmetrically"}, {"frequency_cm-1": 635, "symmetry": "Au", "relative_intensity": 5, "raman_active": false, "kinetic_energy": "O 99%", "motion": "stretches Sn–O symmetrically"}]}, "ground_state": {"method": "r²SCAN", "program": "dft", "energy_above_hull_meV_per_atom": 0, "magnetic_order": "none"}, "notes_on_the_results": {"notes": ["The second strongest line, at 576 cm⁻¹, is 94% as strong as the strongest, so a small error could make them change places.", "The Born charges, as means over directions and each element's atoms, are 1.19 for Rb, 2.69 for Sn and −1.86 for O. A line's dipole needn't follow from the mean Born charges, since their principal values run from −2.46 to −1.52 for O."]}, "run_times": {"this_property": ["r²SCAN DFPT Γ-point phonons, permittivity and Born charges with their ground state (18 atoms, 48 k-points, further k-points of its own for the field's response): 77 s on 16 vCPUs (AMD EPYC)."]}}